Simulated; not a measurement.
{"formula": "InIBr2", "space_group": "P-1", "property": "Bader charges", "method": {"name": "r²SCAN+rVV10, with Bader's analysis of the density", "program": "our DFT code", "known_error": "In our tests on over 100 crystals, our DFT code's and VASP's mean charges of an element differed by 0.01 e in the median, and by about 0.3 e at most, in perchlorates, where our DFT code's match a calculation with all the electrons."}, "notes": ["A Bader charge is not an oxidation state: in a salt it's usually smaller, and in an alloy it also counts how the atoms share the space.", "Our own script averages the atoms' charges, and gives any maximum of the density on a bond between two like atoms of a non-metal or metalloid to those atoms.", "The values leave out spin–orbit coupling.", "The remaining notes are on the crystal's structure and ground state.", "The gap of a halide in r²SCAN+rVV10 is typically 25 to 35% too narrow, by our tests."], "values": {"mean_charges_e": {"In": 1.42, "I": -0.37, "Br": -0.53}, "mean_basin_volumes_Å3": {"In": 15.9, "I": 45.1, "Br": 37.4}}, "structure": {"cell": {"a": 6.757, "b": 6.998, "c": 7.004, "alpha": 70.41, "beta": 80.72, "gamma": 61.14}, "sites": [["In", "2i", 0.1677, 0.1655, -0.0024], ["I", "2i", 0.169, 0.4121, 0.255], ["Br", "2i", 0.1486, 0.9341, 0.7651], ["Br", "2i", 0.493, 0.7785, 0.2369]], "relaxed_in": "r²SCAN+rVV10", "starting_structure": "a calculated one from the Alexandria database"}, "ground_state": {"method": "r²SCAN+rVV10", "program": "our DFT code", "energy_above_hull_meV_per_atom": 5, "magnetic_order": "none"}, "run_times": {"this_property": ["Our DFT code, r²SCAN+rVV10 single point with Bader charges (8 atoms, 180 k-points): 16 s on 16 vCPUs (Intel Xeon)."]}}